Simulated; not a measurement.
{"material": "amorphous Ge₂₂Te₅₈Se₂₀", "family": "selector and phase-change alloys", "design": {"base": "Te", "second": "Se", "second_percent": 20, "third": "Ge", "third_percent": 22, "fourth": null, "fourth_percent": 0}, "nominal_atomic_percent": {"Ge": 22.0, "Se": 20.0, "Te": 58.0}, "method": "One cell of this glass, which learned potentials quenched from the melt and DFT then relaxed. One cell's values scatter about the glass's. The melts were cooled under a load, which was chosen to bring six trial glasses near their measured densities. So fast a quench leaves more disorder than a real glass has, and the composition may really crystallise or unmix. The cells were relaxed in r²SCAN+rVV10 at one k-point, without spin, first by VASP and then more tightly by our DFT code, which moved this cell's atoms by up to 1.03 Å. The density, the neighbours, the spectrum and HSE06's levels are our DFT code's, of the cells as it left them. The moduli, the formation energy and any dielectric constant are VASP's, of the cells as VASP had left them. A cell counts as relaxed if no force is over 0.15 eV/Å. A learned potential proposes how the ions follow a strain or a field, and directions in which it slides are pinned. That can leave one cell's modulus a fifth too high. The moduli are Voigt's averages, an upper bound. Neighbours are counted within 0.4 Å of the sum of their covalent radii but not across four-membered rings, and their means are over the atoms. The mean bond length averages each kind of bond's median. The formation energy is from the elements' crystals and molecules, whose runs had their own cutoff and k-meshes, with no correction. The electrons' responses are plain r²SCAN's. The spectrum is our DFT code's, of independent electrons on a 2×2×2 mesh, with the empty bands raised by HSE06's shift. Tauc's line is fitted where α is 100,000 to 400,000 per cm. The index is at 1550 nm, from that spectrum alone. The index leaves out the defects' absorption, below the Tauc gap or under 0.25 eV in r²SCAN. From that cut up to the foot of the range of Tauc's fit, or to 0.2 eV above the cut if that is higher, ε₂ is capped by a curve of Tauc's form, (1 − cut/E)², which is scaled to meet the spectrum there, so that ε₂ falls to zero with no step. That shape is a choice. The cut, and the share of ε₂ that the cap keeps, are the whole glass's. A nearly gapless cell's index can be a fifth from the others'.", "check_against_measurements": {"summary": "Against measurements on chalcogenide films and glasses, this method's mean error, and its root-mean-square error in a change, were: density 3% low and 4% (32 cases, and 1 with no value); Young's modulus 14% low and 20% (32 cases); index 7% high and 11% (18 cases); dielectric constant κ 4% high and 24% (8 cases, and 2 with no value); Tauc gap 22% low and 29% (27 cases). Over amorphous materials of all sorts, they were 1% high and 2% for 50 bond lengths, and 1% high and 13% for 53 coordination numbers. Between like materials the Tauc gap did no better than predicting no change. There were too few cases to judge dielectric constant κ. No formation energy or thermal conductivity was compared. The check didn't have the cap on the spectrum, or our DFT code's relaxation, spectra and levels, so the errors with those are untested.", "properties": {"density": {"bar": "met", "least_change_taken_as_resolved": "10%"}, "Young's modulus": {"bar": "missed, with an error in a change of 20%, against a bar of 13% and 44% for predicting no change", "least_change_taken_as_resolved": "22%"}, "refractive index": {"bar": "missed, with an error in a change of 11%, against a bar of 3.5% and 22% for predicting no change", "least_change_taken_as_resolved": "13%"}, "mean bond length": {"bar": "missed, with an error in a change of 2.7% among films, against a bar of 2% and 22% for predicting no change", "least_change_taken_as_resolved": "4%"}, "mean coordination number": {"bar": "missed, with an error in a change of 13% (15% among films), against a bar of 10% and 69% for predicting no change", "least_change_taken_as_resolved": "17%"}}, "failed": {"Tauc gap, between like materials": "an error in a change of 29%, against a bar of 9% and 24% for predicting no change"}}, "atoms_in_the_cell": {"Ge": 22, "Se": 20, "Te": 58}, "density_g_per_cm3": 5.166, "youngs_modulus_gpa": null, "mean_coordination": 2.52, "mean_bond_length_angstrom": 2.611, "formation_energy_ev_per_atom": 0.011, "refractive_index": 3.752, "tauc_gap_ev": 0.877, "bulk_modulus_gpa": null, "shear_modulus_gpa": null, "hse06_gap_between_levels_at_gamma_ev": 0.805, "failures": ["It gave no response to a field. As VASP had left it, its gap in r²SCAN is under 0.25 eV, which is too narrow for a finite field."], "structure_from_the_learned_potential": {"cubic_cell_side_angstrom": 14.993, "positions_angstrom": {"Ge": [[11.819, 12.1, 7.436], [0.458, 9.528, 1.681], [13.722, 4.459, 7.918], [8.331, 11.675, 8.805], [12.95, 8.083, 4.308], [9.59, 2.279, 2.408], [6.309, 8.147, 1.533], [0.994, 12.279, 12.926], [11.926, 14.707, 1.843], [5.749, 0.491, 12.837], [8.033, 5.661, 3.457], [3.642, 13.03, 0.631], [13.566, 13.99, 13.809], [5.459, 13.221, 6.742], [8.974, 8.122, 13.258], [3.607, 1.611, 6.198], [3.382, 1.273, 9.883], [1.221, 7.658, 3.322], [5.262, 10.761, 3.802], [0.955, 5.945, 0.51], [12.57, 7.699, 14.768], [5.649, 9.197, 12.913]], "Se": [[0.424, 14.592, 12.458], [4.984, 10.978, 6.14], [13.491, 0.727, 0.396], [2.576, 6.024, 2.228], [10.083, 4.565, 2.954], [11.582, 1.455, 3.398], [14.368, 11.898, 14.67], [12.816, 12.957, 3.13], [3.207, 11.796, 13.596], [3.597, 0.024, 11.921], [0.595, 8.127, 14.623], [11.542, 13.667, 12.661], [4.711, 14.678, 5.062], [5.543, 8.366, 3.749], [4.64, 8.975, 0.156], [9.936, 7.439, 0.371], [9.92, 13.992, 0.884], [13.862, 6.784, 7.663], [14.41, 6.19, 4.083], [6.799, 5.825, 1.424]], "Te": [[4.527, 3.577, 4.184], [1.736, 4.322, 13.605], [4.356, 9.164, 9.354], [4.087, 3.491, 0.016], [10.235, 12.509, 3.58], [7.964, 13.675, 7.154], [8.081, 10.586, 13.801], [6.883, 6.783, 12.698], [3.554, 7.204, 11.084], [11.917, 0.859, 11.348], [4.218, 13.072, 9.027], [9.625, 1.7, 14.827], [10.045, 2.062, 8.683], [3.023, 11.398, 2.634], [10.807, 8.155, 11.487], [1.009, 3.147, 7.658], [6.074, 13.959, 0.033], [2.092, 14.701, 8.201], [14.182, 5.595, 11.67], [4.791, 4.608, 9.539], [12.457, 14.629, 6.908], [13.623, 5.093, 1.478], [2.208, 8.446, 5.587], [12.714, 3.2, 5.908], [5.589, 1.95, 8.697], [3.35, 6.19, 6.66], [14.202, 10.321, 4.979], [10.351, 10.782, 5.723], [12.303, 4.035, 10.071], [7.753, 14.72, 11.321], [5.591, 1.692, 2.306], [11.101, 7.048, 5.81], [7.779, 0.979, 3.755], [6.78, 4.545, 5.466], [10.24, 4.379, 13.936], [7.186, 12.054, 2.71], [5.774, 7.757, 7.427], [8.623, 9.633, 1.474], [10.709, 12.053, 9.774], [8.743, 7.94, 4.595], [12.64, 9.275, 1.987], [12.952, 3.928, 13.848], [0.949, 7.039, 9.45], [8.33, 9.159, 8.347], [9.98, 3.539, 6.314], [5.993, 3.108, 13.093], [1.356, 2.079, 4.381], [13.652, 14.898, 9.376], [8.693, 3.573, 10.651], [1.909, 3.403, 10.296], [13.924, 10.498, 7.679], [7.427, 5.476, 8.995], [6.823, 12.112, 10.954], [1.894, 14.942, 0.864], [0.658, 11.285, 10.555], [12.212, 9.951, 13.078], [1.051, 14.541, 3.441], [14.465, 8.848, 11.174]]}}, "structure_relaxed_by_dft": {"cubic_cell_side_angstrom": 15.037, "positions_angstrom": {"Ge": [[12.168, 12.185, 7.315], [0.463, 9.083, 1.432], [13.86, 4.857, 7.95], [8.593, 11.371, 8.777], [13.059, 7.993, 4.341], [9.724, 2.487, 2.474], [6.099, 8.294, 1.802], [0.966, 12.419, 12.852], [12.004, 14.939, 1.79], [5.91, 0.464, 12.737], [8.027, 5.82, 3.552], [3.687, 13.182, 0.277], [13.651, 14.133, 13.812], [5.295, 13.063, 6.831], [8.821, 8.257, 13.429], [3.618, 1.708, 6.37], [3.367, 1.472, 10.004], [1.17, 7.28, 3.215], [4.714, 10.983, 3.765], [0.823, 5.445, 0.467], [12.233, 7.704, 14.771], [5.622, 9.449, 13.143]], "Se": [[0.423, 14.716, 12.398], [3.756, 11.474, 5.889], [13.637, 0.828, 0.374], [2.427, 5.52, 2.221], [10.103, 4.787, 2.958], [11.788, 1.652, 3.359], [14.505, 12.043, 14.688], [12.803, 12.983, 2.826], [3.228, 11.935, 13.297], [3.618, 0.252, 12.049], [0.584, 7.574, 14.506], [11.629, 13.902, 12.608], [5.242, 0.001, 5.557], [5.034, 8.614, 3.891], [4.544, 9.05, 0.261], [9.739, 7.549, 0.526], [9.943, 14.344, 0.849], [13.61, 7.165, 7.548], [14.303, 5.947, 3.982], [6.605, 5.982, 1.644]], "Te": [[4.636, 3.522, 4.322], [1.63, 3.581, 13.799], [4.348, 9.501, 9.399], [4.206, 3.184, 14.966], [10.341, 12.764, 3.673], [7.749, 12.245, 6.455], [8.026, 10.693, 14.048], [6.735, 6.968, 12.765], [3.473, 7.486, 11.07], [12.115, 0.944, 11.201], [4.405, 13.254, 9.267], [9.61, 1.841, 14.95], [9.373, 1.399, 8.265], [2.739, 11.51, 2.118], [10.755, 8.27, 11.725], [1.308, 3.655, 7.612], [6.184, 14.009, 14.931], [2.195, 14.836, 8.333], [13.897, 5.49, 12.06], [5.318, 4.769, 9.633], [12.567, 14.682, 6.716], [13.409, 4.925, 1.418], [1.941, 7.85, 5.7], [12.946, 3.219, 6.161], [5.65, 2.097, 8.91], [3.181, 5.652, 6.716], [14.59, 10.179, 4.808], [10.843, 10.814, 5.537], [12.377, 4.297, 10.038], [7.889, 14.654, 11.159], [5.817, 1.685, 2.471], [11.304, 7.293, 6.139], [8.045, 1.139, 3.921], [6.868, 4.737, 5.574], [9.761, 4.676, 13.74], [6.806, 12.204, 2.905], [6.14, 8.451, 7.6], [8.443, 9.746, 1.768], [10.954, 12.096, 9.632], [8.823, 8.123, 4.455], [12.713, 9.16, 2.007], [12.391, 3.833, 13.824], [1.043, 7.236, 9.753], [8.462, 8.77, 9.008], [10.228, 3.417, 6.656], [6.148, 3.083, 13.08], [1.716, 1.916, 4.324], [13.778, 15.006, 9.163], [9.135, 2.916, 10.669], [1.891, 3.6, 10.405], [14.511, 10.924, 7.432], [8.074, 5.118, 9.418], [6.919, 12.061, 10.745], [2.032, 0.051, 0.86], [0.436, 11.324, 10.557], [12.093, 10.084, 13.31], [1.95, 14.273, 3.491], [14.473, 8.894, 11.352]]}}, "structure_as_vasp_had_left_it": {"cubic_cell_side_angstrom": 15.032, "positions_angstrom": {"Ge": [[12.076, 12.143, 7.307], [0.481, 9.262, 1.468], [13.847, 4.625, 7.901], [8.534, 11.53, 8.72], [13.133, 8.023, 4.332], [9.681, 2.44, 2.448], [6.241, 8.251, 1.71], [0.873, 12.316, 12.924], [11.955, 14.876, 1.719], [5.749, 0.388, 12.841], [8.143, 5.778, 3.495], [3.588, 13.128, 0.551], [13.515, 14.098, 13.733], [5.393, 13.142, 6.795], [8.918, 8.231, 13.318], [3.689, 1.547, 6.34], [3.282, 1.38, 10.025], [1.362, 7.511, 3.232], [4.994, 10.851, 3.831], [0.937, 5.608, 0.575], [12.38, 7.606, 14.715], [5.685, 9.539, 13.141]], "Se": [[0.305, 14.579, 12.303], [4.382, 11.109, 6.13], [13.55, 0.816, 0.283], [2.658, 5.778, 2.215], [10.178, 4.718, 2.871], [11.746, 1.585, 3.299], [14.358, 12.05, 14.736], [12.795, 12.939, 2.767], [3.117, 11.9, 13.545], [3.495, 0.125, 12.048], [0.632, 7.709, 14.575], [11.463, 13.95, 12.569], [4.915, 14.807, 5.171], [5.243, 8.481, 3.831], [4.646, 9.174, 0.292], [9.83, 7.465, 0.407], [9.866, 14.293, 0.815], [13.891, 6.936, 7.4], [14.551, 6.016, 4.051], [6.686, 5.906, 1.611]], "Te": [[4.688, 3.903, 4.586], [1.534, 3.719, 13.879], [4.626, 9.242, 9.29], [4.128, 3.308, 15.005], [10.318, 12.683, 3.648], [7.974, 13.191, 6.789], [8.174, 10.69, 13.961], [6.722, 7.029, 12.84], [3.626, 7.339, 11.005], [12.03, 0.96, 11.112], [4.351, 13.259, 9.18], [9.507, 1.786, 14.923], [9.171, 1.658, 8.208], [2.832, 11.562, 2.533], [10.856, 8.158, 11.628], [1.05, 3.213, 7.771], [6.079, 13.919, 0.029], [2.152, 14.839, 8.215], [13.818, 5.214, 12.101], [5.021, 4.616, 9.537], [12.39, 14.647, 6.661], [13.663, 4.986, 1.746], [2.165, 8.234, 5.621], [12.722, 3.207, 6.066], [5.533, 1.963, 8.729], [3.485, 6.106, 6.825], [14.502, 10.3, 4.8], [10.737, 10.76, 5.535], [12.23, 4.299, 9.947], [7.686, 14.739, 11.141], [5.743, 2.038, 2.613], [11.429, 7.206, 6.121], [7.972, 1.152, 3.907], [7.099, 4.665, 5.63], [9.58, 4.644, 13.627], [6.994, 12.114, 2.83], [6.179, 7.744, 7.553], [8.602, 9.673, 1.661], [10.91, 12.068, 9.647], [8.99, 8.062, 4.404], [12.705, 9.097, 1.988], [12.179, 3.69, 13.819], [1.236, 7.171, 9.502], [8.59, 8.97, 8.568], [10.209, 3.908, 7.011], [6.013, 3.022, 13.069], [1.558, 2.049, 4.539], [13.636, 14.922, 9.105], [8.918, 3.078, 10.731], [1.907, 3.575, 10.404], [14.442, 10.927, 7.456], [7.782, 5.297, 9.448], [6.914, 12.07, 10.788], [2.052, 0.167, 0.925], [0.46, 11.145, 10.634], [12.212, 9.939, 13.241], [1.06, 14.665, 3.431], [14.633, 8.59, 11.261]]}}, "notes_on_the_results": {"why_null": "Values of youngs_modulus_gpa, bulk_modulus_gpa and shear_modulus_gpa that aren't known to be sound are left out."}, "run_times": ["melt and quench on a learned NEP in LAMMPS, and an anneal on PET-MAD-S 1.6, 6 runs (100 atoms): 1,166 to 2,184 s each on 4 vCPUs (AMD EPYC).", "r²SCAN+rVV10 relaxation in our DFT code, 6 runs (100 atoms): 115 to 430 s each on 8 vCPUs (AMD EPYC).", "r²SCAN optical spectrum and HSE06 levels in our DFT code, 6 runs (100 atoms): 122 to 253 s each on 16 vCPUs (AMD EPYC, Intel Xeon)."]}